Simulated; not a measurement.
{"series": "SiI3OCH(CH2N(CH3)2)(CH3)*, on the clean faces of conductors", "what_changes": "the face", "about": "These values are gathered from the members' own records, and the series may have further members that aren't given here. A pair of members is compared in the methods that have both. The methods disagree on it if two put it in opposite orders, each by more than any stated margin, and it's otherwise too close to tell if one is within that margin. Signs are counted likewise. A percentage is null where the mean size is within the margin. Agreement between methods doesn't show that they're right.", "quantities": [{"quantity": "the energy of SiI3OCH(CH2N(CH3)2)(CH3)(g) → SiI3OCH(CH2N(CH3)2)(CH3)*, in eV", "methods_and_checks": ["Plane-wave PAW DFT. rev-vdW-DF2 made the structures and vibrations, from starts that learned potentials proposed, and r²SCAN+rVV10, optB88-vdW and RPBE are single points on those structures. optB88-vdW is close kin to rev-vdW-DF2, so their agreement shows little, and RPBE has no dispersion, so it binds large fragments too weakly. A star marks what is adsorbed. Each fragment is alone in its cell on a clean face, where a film that grows is crowded and rough. Energies are electronic, with no zero-point energy unless they say so. Against 9 binding energies of H, O and small molecules on Ru, Rh and Ir, derived from measurements, the mean absolute error was 0.33 eV (29% of the mean size) in rev-vdW-DF2, 0.49 (43%) in r²SCAN+rVV10, 0.33 (29%) in optB88-vdW and 0.29 (25%) in RPBE. In rev-vdW-DF2, all of them were too strong. RPBE's error is mostly that of NH₃ and two alkanes, which it binds too weakly or not at all. In rev-vdW-DF2, 7 differences between them of over 0.2 eV (0.61 on average) were 25% off, and 100% had the right sign. So rev-vdW-DF2 missed our pass mark (0.2 eV and 25%, with differences under 50% off and 85% right in sign). Trends between faces are barely tested. No measured case had a halogen, a precursor or a large ligand, or was on Mo or a compound."], "members": [{"member": "NiSi(010)", "note": "It moves distant atoms of the slab by up to 0.45 Å, so its energy may include a change of the face itself. ", "rev-vdW-DF2": -1.81, "r²SCAN+rVV10": -2.05, "optB88-vdW": -1.83}, {"member": "NiSi(111)", "rev-vdW-DF2": -1.8, "r²SCAN+rVV10": -1.99, "optB88-vdW": -1.93}, {"member": "NiSi₂(111)", "rev-vdW-DF2": -1.37, "r²SCAN+rVV10": -1.48, "optB88-vdW": -1.53}]}]}